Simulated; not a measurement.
{"formula": "CsRb2CdH5", "space_group": "I4/mcm", "property": "point defect", "of": {"defect": "Cd on Rb's site"}, "method": {"name": "r²SCAN supercell at one k-point, searched from several starting structures in PBEsol, corrected for its size, and set against HSE06's band edges", "program": "VASP 6.6.1, with our DFT code for the band edges and the permittivity, and pydefect 0.10.1 for the correction"}, "notes": ["Charges from +1 to −1 were calculated, in a supercell of 72 atoms whose images lie 11.4 Å apart. There, at one mean-value k-point, away from Γ, VASP relaxed twelve defect structures with PBEsol, and then, with r²SCAN, the best at each charge that the defect held. A relaxation stops, often at its first step in the second functional, once it is predicted to gain under 4 meV more in the first or 8 meV in the second, and that gain is counted. One that runs out of steps may have up to 50 meV left. The size correction (after Kumagai and Oba) uses a static permittivity of 7.4 to 8.1 by axis.", "The remaining notes are on the crystal's structure and ground state.", "The gap in r²SCAN is typically 20 to 30% too narrow, by our tests."], "caution": "Some of these results are doubtful; see the notes after them.", "structure": {"cell": {"a": 8.079, "c": 12.334}, "sites": [["Cs", "4a", 0, 0, 0.25], ["Rb", "8h", 0.1804, 0.6804, 0], ["Cd", "4b", 0, 0.5, 0.25], ["H", "4c", 0, 0, 0], ["H", "16l", 0.1269, 0.6269, 0.3413]], "relaxed_in": "r²SCAN", "starting_structure": "a calculated one from the Alexandria database"}, "values": {"host_band_gap_eV": 3.79, "stable_charges": [1, -1], "transition_levels": [{"charges": "+1/-1", "above_valence_band_eV": 2.33, "below_conduction_band_eV": 1.46}], "formation_energy_with_fermi_level_at_valence_band_top_eV": {"+1": -0.59, "0": 2.14, "-1": 4.08}, "formation_energy_with_fermi_level_in_mid_gap_eV": 1.31, "growth_for_these_energies": {"chemical_potentials_from_elements_at_0_K_eV": {"Cd": -0.09, "Rb": -0.19}, "in_equilibrium_with": ["solid Cs₃CdH₅ from the Materials Project", "solid Rb₃Cd₁₆ (structure by analogy)", "solid RbH from the Materials Project"]}, "capture_of_a_carrier": {"charge_before": -1, "captures": "hole", "zero_phonon_line_eV": 1.93, "relaxation_energy_eV": 1.4, "mean_phonon_energy_meV": 42, "huang_rhys_factor": 33.8, "classical_barrier_to_nonradiative_capture_eV": 0.05, "emission_peak_if_radiative_eV": null, "emission_width_at_300_K_eV": null}}, "ground_state": {"method": "r²SCAN", "program": "our DFT code", "energy_above_hull_meV_per_atom": 0, "magnetic_order": "none"}, "notes_on_the_results": {"notes": ["Aligned by the mean electrostatic potential, HSE06's valence-band top lies 0.46 eV below r²SCAN's, and its conduction-band bottom 0.16 eV above r²SCAN's, whose gap is 3.16 eV with the supercell's settings. Unless it is said below, a deep level stays put while those edges move, so its depth changes by that edge's shift.", "The level (+1/−1) takes more than one electron at once (negative U), and there the charge 0 lies 0.40 eV higher.", "At a charge of +1, it has 4 H at 1.78 to 2.04 Å, where Rb had 8 H at 2.95 to 3.19 Å (of which 4 H are now 4.12 to 4.20 Å away), and lies 1.1 Å off the site, and 2 H atoms have moved 1.1 to 1.2 Å towards the defect's site. At a charge of −1, it has 4 H at 2.87 to 3.11 Å, where Rb had 8 H at 2.95 to 3.19 Å (of which 4 H are now 3.55 to 3.62 Å away).", "By these energies the crystal can't form from H₂ at 1000 K and 1 bar (−0.71 eV for H), so the growth that needs the least of that gas is taken, whether or not it is the best.", "At a charge of −1 the defect can capture a hole from the valence-band top, which frees 1.93 eV. The atoms then move, by 6.3 amu^½ Å in mass-weighted distance, and give 1.40 eV to phonons, so the emission peaks at 0.53 eV. Of that relaxation, 0.31 eV is the correction for the cell's size, mostly for the ions' polarisation beyond it. The motion and its forces are only those within the cell. By the forces that set off that motion, the phonons' mean energy is 42 meV, and so the Huang–Rhys factor is 34. That makes the band 0.57 eV wide at half its height in the cold, and 0.70 eV at 300 K. The two states' parabolas cross 0.05 eV up, which is the classical barrier to capture without light. Any error in HSE06's gap passes into these energies. This capture is at the level (0/−1), 1.93 eV above the valence-band top and 1.85 eV below the conduction-band bottom. That isn't among the levels above, since the state at a charge of 0 misses being stable by 0.40 eV where it comes nearest. In that state, with one unpaired electron and 42% of the atoms' spin on one Cd, it has 4 H at 2.01 to 2.42 Å, where Rb had 8 H at 2.95 to 3.19 Å (of which 4 H are now 3.85 to 3.89 Å away), and lies 0.6 Å off the site, and 2 H atoms have moved 0.9 Å towards the defect's site. Stiff modes rule the phonons' mean energy, so the Huang–Rhys factor is a lower bound. By these energies so much of what the capture frees goes to phonons that it would hardly give light, so its peak and width are only for information. The hole is taken from its band's edge, though by this method it first traps itself in this crystal, by 0.23 eV, which would lower the zero-phonon line by as much. In our tests in GaN, this method's emission peaks were 0.15 to 0.9 eV too low.", "With the Fermi level less than 0.59 eV above the valence-band top its energy is below zero, so it would form until it had pushed the Fermi level back.", "Only the nearest neighbours are listed, so longer bonds may be left out. HSE06 often makes so wide a gap too narrow, by a few tenths of an eV or, in the widest, by over 2 eV, so levels may lie further from one edge or both than is given, and one just inside the true gap may be missed. The edges' error also passes into the formation energies of charged states, and of those with a shallow or localised carrier."], "on_the_method": {"known_error": "This sort of defect wasn't checked systematically, but donors' levels deeper than 0.1 eV were 0.4 eV from measured ones on average, and anion vacancies' 0.6 eV; formation energies were 0.5 eV off for Schottky and Frenkel pairs, nearly all in halides, and a like calculation of neutral oxygen vacancies was 0.8 eV off."}}, "run_times": {"this_property": ["Our DFT code, r²SCAN single point (18 atoms, 3×3×3 k-mesh): 7 s on 4 vCPUs (Intel Xeon).", "Our DFT code, HSE06 single point with band energies (18 atoms, 16 k-points, bands at 1 k-point): 44 s on 16 vCPUs (Intel Xeon).", "Our DFT code, r²SCAN single point with band energies (18 atoms, 75 k-points, bands at 4 k-points): 11 s on 4 vCPUs (Intel Xeon).", "Our DFT code, r²SCAN DFPT Γ-point phonons, permittivity and Born charges with their ground state (18 atoms, 3×3×3 k-mesh, further k-points of its own for the field's response): 42 s on 16 vCPUs (Intel Xeon).", "pydefect, finite-size charge corrections, 12 runs: 2 s each on 4 vCPUs (AMD EPYC), summing to 24 s.", "Its runs, timed or not, include those on the perfect crystal, and any on an element, but not those behind its hull of competing phases."]}}